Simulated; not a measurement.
{"formula": "BaCuSeF", "space_group": "P4/nmm", "property": "a calculation that gave no result", "of": "the paramagnet's gap, local moments and mass enhancement, from its d electrons' repulsion", "method": {"name": "DFT+DMFT, starting from the crystal as relaxed in r²SCAN", "program": "Quantum ESPRESSO 7.5", "settings": {"double_counting": "following", "kelvin": 600, "anion_u": true}, "in_general": "Dynamical mean-field theory solves open d shells' density–density repulsion by quantum Monte Carlo, without magnetic order, spin–orbit coupling or correlations between atoms. It starts from DFT, with a fixed U lowering anions' p levels. U is from linear response (±0.5 eV), and J 70% of the atom's. Gaps are mostly within 1 eV of measurement (Fe₂O₃'s is nearly doubled), γ within about threefold. Some Mott insulators stay metallic. Its bands are r²SCAN's, or PBEsol's if that loop fails, lets a d count run away or loses a high spin. In our tests its gaps on r²SCAN's and PBEsol's bands differed by up to about 0.8 eV, either way. On r²SCAN's its γ was lower in 9 of 10 metals, typically by 15%, and so further below measurement in 8. On r²SCAN's bands over a third of the high-spin oxides of Mn, Fe and Co didn't settle, and so got no values. On PBEsol's, the fluoride MnF₂'s gap is 2 to 4 eV too narrow. Quantum ESPRESSO gives the bands and U. TRIQS gives the orbitals and lattice sums, and w2dynamics the Monte Carlo, which TRIQS repeats. Our own scripts run the loop, fit the self-energy, and derive gaps, masses and γ."}, "notes": ["Its times may leave out other runs that it had begun."], "structure": {"origin_choice": 2, "cell": {"a": 4.221, "c": 9.17}, "sites": [["Ba", "2c", 0.25, 0.25, 0.3288], ["Cu", "2a", 0.75, 0.25, 0], ["Se", "2c", 0.25, 0.25, 0.8483], ["F", "2b", 0.75, 0.25, 0.5]], "relaxed_in": "r²SCAN", "starting_structure": "a calculated one from the Materials Project"}, "notes_on_the_results": {"notes": ["In PBEsol without spin, the d shell of Cu has under 0.25 states in the nearest 1.5 eV of the filled bands or of the empty ones. That is this method's cut-off, so it finds no open shell to correlate."]}, "run_times": {"this_calculation": ["Quantum ESPRESSO, PBEsol ground state with its orbital projections (8 atoms): 18 s on 16 vCPUs (AMD EPYC)."]}}